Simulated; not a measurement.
{"formula": "C12H12IN3O", "space_group": "P-1", "property": "refractive index and optical absorption", "method": {"name": "r²SCAN+rVV10 by independent particles, moved to HSE06's gap, without excitons, local fields, phonons or spin–orbit coupling", "program": "dft", "known_error": "In our tests on three crystals of molecules or rare-gas atoms the refractive index was 6 to 9% too high, partly because their relaxed cells are denser than the measured ones."}, "notes": ["Local fields, which are strong in a molecule or a molecular ion, would lower the index most along its bonds, and can halve the birefringence, though they hardly changed a carbonate's. If p, d or f levels of I form a band edge, spin–orbit coupling mixes them, which can brighten a weak or forbidden transition, though not one that parity forbids, and can shrink the spread between polarisations.", "The onsets rest on HSE06's gap, which is too narrow in such crystals, and leave out excitons, which lower a real edge and so take back much of that error, or reverse it. In our two tests, that gap lay 0.3 and 0.4 eV above the measured edge of absorption.", "Coordinates of k are in the reciprocal axes of the conventional cell.", "The remaining notes are on the crystal's structure and ground state.", "In a crystal of molecules, the gap in r²SCAN+rVV10 was typically 35 to 45% narrower than by G₀W₀ in our tests."], "values": {"refractive_index_at_long_wavelengths": 1.82, "electronic_permittivity": 3.29, "refractive_index_at_589_nm": 1.87, "refractive_index_at_589_nm_by_polarisation": {"at 26° from a": 1.7, "at 10° from b": 1.86, "at 22° from c": 2.02}, "birefringence_at_long_wavelengths": 0.268, "birefringence_at_589_nm": 0.312, "abbe_number": 21, "onset_of_direct_absorption_at_1_per_μm_eV": 4.05, "onset_above_band_gap_eV": 0.35, "onset_of_direct_absorption_at_10_per_μm_eV": 4.11, "direct_absorption_at_589_nm_per_μm": 0, "efficiency_of_an_ideal_solar_cell_0.5_μm_thick_by_direct_absorption_percent": 0.0}, "structure": {"cell": {"a": 4.066, "b": 10.539, "c": 14.598, "alpha": 72.59, "beta": 84.73, "gamma": 78.58}, "sites": [["C", "2i", 0.0026, 0.1389, 0.0832], ["C", "2i", 0.0426, 0.2413, 0.1251], ["C", "2i", 0.2235, 0.3247, 0.059], ["C", "2i", 0.2812, 0.8399, 0.3528], ["C", "2i", 0.2921, 0.8973, 0.4262], ["C", "2i", 0.3414, 0.303, 0.4872], ["C", "2i", 0.3527, 0.3601, 0.561], ["C", "2i", 0.4448, 0.6469, 0.2793], ["C", "2i", 0.4584, 0.3293, 0.8971], ["C", "2i", 0.4596, 0.2636, 0.819], ["C", "2i", 0.4592, 0.7102, 0.3582], ["C", "2i", 0.4827, 0.8264, 0.5062], ["H", "2i", 0.1279, 0.8958, 0.2914], ["H", "2i", 0.1493, 0.9974, 0.4211], ["H", "2i", 0.1927, 0.0244, 0.9175], ["H", "2i", 0.1914, 0.3585, 0.425], ["H", "2i", 0.1927, 0.6257, 0.2775], ["H", "2i", 0.2156, 0.4613, 0.5558], ["H", "2i", 0.2127, 0.2379, 0.8181], ["H", "2i", 0.3108, 0.4147, 0.0597], ["H", "2i", 0.3246, 0.9584, 0.8232], ["H", "2i", 0.3645, 0.833, 0.1613], ["H", "2i", 0.3868, 0.4511, 0.7059], ["H", "2i", 0.5027, 0.1269, 0.4378], ["O", "2i", 0.4076, 0.5748, 0.1098], ["N", "2i", 0.1461, 0.9701, 0.8744], ["N", "2i", 0.1495, 0.159, 0.9963], ["N", "2i", 0.2865, 0.2732, 0.9824], ["I", "2i", 0.144, 0.7455, 0.7414]], "relaxed_in": "r²SCAN+rVV10", "starting_structure": "a measured one from the Crystallography Open Database"}, "ground_state": {"method": "r²SCAN+rVV10", "program": "dft", "energy_above_hull_meV_per_atom": 248, "magnetic_order": "none"}, "notes_on_the_results": {"notes": ["Every transition is moved up by 0.90 eV, which makes the least direct gap 3.97 eV, as in HSE06. The band gap in HSE06 is 3.69 eV, and without phonons nothing is absorbed between the two.", "The transition across r²SCAN+rVV10's least direct gap, at the zone-boundary point k = (0.5, 0.5, 0.5), is forbidden or nearly so: its Kane energy 2|p|²/m is under 0.01 eV. The first transition at that point whose mean Kane energy is 1 eV or more lies 1.59 eV higher.", "Some polarisation reaches 1 per μm at 4.04 eV, and at 4.16 eV all of them do, a spread of 0.13 eV. The first polarisation lies at 41° from c and the last at 26° from b, 78° apart.", "Up to 11 eV, the mean ε₂, smoothed by 0.1 eV, has 5 peaks, of which the lowest in energy and the most prominent are 3.0 at 4.3 eV, 3.8 at 6.3 eV, 2.6 at 7.6 eV and 2.6 at 9.3 eV."]}, "run_times": {"this_property": ["HSE06 single point with band energies (58 atoms, 24 k-points, bands at 6 k-points): 54 s on 32 vCPUs (Intel Xeon).", "r²SCAN+rVV10 single point with independent-particle optics (58 atoms, 36 k-points, 18-point k-mesh for the optics, 239 bands, k·p interpolation between the k-points): 41 s on 16 vCPUs (AMD EPYC).", "r²SCAN+rVV10 single point with independent-particle optics (58 atoms, 36 k-points, 1 k-point for the optics, 82 empty bands): 57 s on 16 vCPUs (Intel Xeon).", "Together these used 55 vCPU-minutes."]}}